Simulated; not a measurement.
{"formula": "C19H14O4", "space_group": "P-1", "property": "band gap", "method": {"name": "HSE06, without phonons or spin–orbit coupling, but for the values that name the coupling", "program": "dft", "known_error": ""}, "notes": ["Coordinates of k are in the reciprocal axes of the conventional cell."], "structure": {"cell": {"a": 8.363, "b": 9.178, "c": 9.831, "alpha": 85.51, "beta": 81.93, "gamma": 66.48}, "sites": [["C", "2i", 0.015, 0.1602, 0.2891], ["C", "2i", 0.0356, 0.3001, 0.524], ["C", "2i", 0.0932, 0.7586, 0.4763], ["C", "2i", 0.1049, 0.8287, 0.5939], ["C", "2i", 0.142, 0.222, 0.2888], ["C", "2i", 0.1526, 0.2917, 0.406], ["C", "2i", 0.2003, 0.5168, 0.9378], ["C", "2i", 0.2251, 0.4217, 0.828], ["C", "2i", 0.2514, 0.7156, 0.059], ["C", "2i", 0.2534, 0.8777, 0.5926], ["C", "2i", 0.2535, 0.9748, 0.7086], ["C", "2i", 0.2873, 0.6197, 0.9357], ["C", "2i", 0.3192, 0.9434, 0.9591], ["C", "2i", 0.3583, 0.8139, 0.0687], ["C", "2i", 0.3452, 0.4231, 0.7145], ["C", "2i", 0.3805, 0.8884, 0.8158], ["C", "2i", 0.4026, 0.6236, 0.8181], ["C", "2i", 0.4162, 1.0029, 0.712], ["C", "2i", 0.4354, 0.5217, 0.7106], ["H", "2i", 0.008, 0.1077, 0.1964], ["H", "2i", 0.0433, 0.3538, 0.6159], ["H", "2i", 0.114, 0.5138, 0.03], ["H", "2i", 0.1284, 0.0617, 0.7522], ["H", "2i", 0.1852, 0.7518, 0.3855], ["H", "2i", 0.155, 0.344, 0.8327], ["H", "2i", 0.2316, 0.2159, 0.1965], ["H", "2i", 0.2525, 0.3392, 0.4047], ["H", "2i", 0.3256, 0.8655, 0.17], ["H", "2i", 0.3707, 0.3466, 0.6286], ["H", "2i", 0.4049, 0.1133, 0.7522], ["H", "2i", 0.4981, 0.7366, 0.0502], ["H", "2i", 0.4734, 0.4735, 0.3779], ["H", "2i", 0.4806, 0.0484, 0.3708], ["O", "2i", 0.1379, 0.7174, 0.1523], ["O", "2i", 0.2409, 0.0835, 0.9846], ["O", "2i", 0.3772, 0.836, 0.5016], ["O", "2i", 0.4878, 0.7261, 0.8007]], "relaxed_in": "r²SCAN+rVV10", "starting_structure": "a measured one from the Crystallography Open Database"}, "values": {"band_gap_eV": 3.7, "gap_type": "indirect", "valence_top_at": "Γ", "conduction_bottom_at": "zone-boundary point k = (0, 0.5, 0.5)", "least_direct_gap_eV": 3.74, "least_direct_gap_at": "zone-boundary point k = (0, 0.5, 0.5)", "band_gap_with_spin_orbit_eV": 3.7}, "ground_state": {"method": "r²SCAN+rVV10", "program": "dft", "energy_above_hull_meV_per_atom": 253, "band_gap_eV": 2.87, "magnetic_order": "none"}, "notes_on_the_results": {"notes": ["Spin–orbit coupling doesn't change the gap in r²SCAN on this structure, and so is taken not to change HSE06's.", "The remaining notes are on the crystal's structure and ground state.", "Its volume ends 8% smaller than in the measured structure from which it began. The calculation leaves out thermal and zero-point expansion."]}, "run_times": {"this_property": ["HSE06 single point with band energies (74 atoms, 18 k-points, bands at 7 k-points): 57 s on 32 vCPUs (Intel Xeon).", "r²SCAN single point, 2 runs (74 atoms): 15 s (18 k-points) and 44 s (64 k-points) on 16 vCPUs (Intel Xeon).", "r²SCAN single point with band energies, 2 runs (74 atoms, 18 k-points): 21 s (bands at 22 k-points) and 47 s (bands at 95 k-points) on 16 vCPUs.", "r²SCAN+SOC single point with band energies (74 atoms, 18 k-points, with a search for the band edges over many further k-points): 26 s on 16 vCPUs (Intel Xeon).", "Together these used 71 vCPU-minutes.", "Of these, the runs added for a study of the band edges with spin–orbit coupling (methods run: r²SCAN, r²SCAN+SOC) used 41 vCPU-minutes.", "A calculation may also rest on runs that weren't added for it."]}}